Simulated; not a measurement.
{"formula": "Y3SbSe2", "space_group": "Immm", "property": "relaxed structure and formation energy", "method": {"name": "r²SCAN+rVV10", "program": "dft", "known_error": "On compounds with a large volume per atom in our tests, it missed measured formation enthalpies by 0.06 eV per atom and volumes by 1.7% on average. Its competing phases and elements may have used one too. Put on one zero, their energies agreed within 0.13 meV per atom in nine of ten, but about one magnetic run in fifty ended in another state."}, "notes": ["A learned potential took the relaxation's first steps, and DFT finished it. No distortion of lower symmetry was looked for, except any that an order of spins or orbitals brings, so the crystal may be unstable against one.", "The values with spin–orbit coupling rest on a further run, with no atom moved. All the others leave it out.", "The hull is built from a list of measured and predicted phases of these elements, in the same method. Most of those were relaxed by a learned potential and then loosely by DFT, which in a few left the potential's cell as it was.", "In our tests the cohesive energies of 22 transition metals missed by 0.4 eV per atom on average, and a compound carries its elements' errors in proportion.", "The states at the Fermi level are averaged over about 0.1 eV.", "A label such as Y1 counts that element's sites, in the structure's order.", "The formation energy is relative to hcp Y (ferromagnetic in r²SCAN+rVV10, unlike the real metal; the moments lower that metal by about 40 meV per Y atom), rhombohedral Sb and trigonal Se.", "Our list of phases has no other structure of this formula, so none was compared."], "values": {"formation_energy_eV_per_atom": -1.831, "energy_above_hull_meV_per_atom": 7, "cohesive_energy_eV_per_atom": 5.37, "band_gap_eV": 0.0, "states_at_fermi_level_per_eV_per_atom": 0.42, "unenhanced_sommerfeld_coefficient_mJ_per_K2_per_mol_of_atoms": 1.0, "density_g_per_cm3": 5.9, "volume_Å3_per_atom": 25.62, "magnetic_order": "none", "formation_energy_with_spin_orbit_eV_per_atom": -1.83, "band_gap_with_spin_orbit_eV": 0.0, "states_at_fermi_level_with_spin_orbit_per_eV_per_atom": 0.42, "dimensions_of_bonding": 3, "is_polar": false, "nearest_neighbours_Å": {"Y–Se": 2.9, "Y–Sb": 2.96}, "neighbours": {"Y1": "4 Se at 2.93 Å and 2 Sb at 2.96 Å", "Y2": "4 Se (2 at 2.90 and 2 at 2.96 Å) and 2 Sb at 3.01 Å [YSe₄, with angles of 91, 92 and 176°]", "Sb": "6 Y (2 at 2.96 and 4 at 3.01 Å) [octahedron]", "Se": "6 Y (2 at 2.90, 2 at 2.93 and 2 at 2.96 Å) [SeY₆ octahedron]"}, "lowest_mixture_of_other_formulas": [{"formula": "YSe", "space_group": "Fm-3m", "share_of_atoms": 0.5, "formation_energy_eV_per_atom": -2.041, "structure_is_from": "the Materials Project"}, {"formula": "Y3Sb2Se", "space_group": "Immm", "share_of_atoms": 0.5, "formation_energy_eV_per_atom": -1.634, "structure_is_from": "OQMD"}], "energy_above_that_mixture_meV_per_atom": 7}, "structure": {"cell": {"a": 4.168, "b": 5.913, "c": 12.475}, "sites": [["Y", "2a", 0, 0, 0], ["Y", "4i", 0, 0, 0.3263], ["Sb", "2d", 0.5, 0, 0.5], ["Se", "4j", 0.5, 0, 0.165]], "relaxed_in": "r²SCAN+rVV10", "before_relaxation": {"source": "a calculated one from the Alexandria database", "space_group": "Immm", "cell": {"a": 4.193, "b": 5.946, "c": 12.561}, "sites": [["Y", "2a", 0, 0, 0], ["Y", "4i", 0, 0, 0.3259], ["Sb", "2d", 0.5, 0, 0.5], ["Se", "4j", 0.5, 0, 0.1647]]}}, "notes_on_the_results": {"notes": ["Through its 4 Se, Y1 shares edges with 4 Y, and corners with 12 Y (Y–Se–Y 91 to 179°). Through its 4 Se, Y2 shares edges with 5 Y, and corners with 10 Y (Y–Se–Y 91 to 179°). That count leaves out Sb.", "The relaxed crystal is itself among the listed phases, one from Alexandria.", "No lower state came from starting with parallel spins."]}, "run_times": {"relaxation_and_ground_state": ["The learned potential PET-MAD, first guess at the structure, which DFT may not use (6 atoms): 14 s on 4 vCPUs (AMD EPYC).", "r²SCAN+rVV10 single point, 5 runs (6 atoms): from 8 s (192 k-points, light settings) to 21 s (560 k-points) on 4 vCPUs (AMD EPYC), summing to 67 s.", "r²SCAN+rVV10 relaxation (6 atoms, 243 k-points, 4 steps): 9 s on 16 vCPUs (AMD EPYC).", "r²SCAN+rVV10 single point with band energies (6 atoms, 320 k-points, bands at 249 k-points): 10 s on 16 vCPUs (AMD EPYC).", "r²SCAN+rVV10 single point with density of states (6 atoms, 135 k-points, 1,080-point k-mesh for the density of states): 9 s on 16 vCPUs (Intel Xeon).", "r²SCAN+rVV10+SOC single point with density of states (6 atoms, 135 k-points, 1,080-point k-mesh for the density of states): 17 s on 16 vCPUs (AMD EPYC).", "Together these used 17 vCPU-minutes."]}}